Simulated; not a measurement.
{"fragment": "cyclo[C(CH2CH3)CH2CH2CHCH]", "formula": "C7H11", "face": "δ-Ni₂Si(100)", "about": "Part of a network of reactions for the thermal atomic layer deposition of Ni2Si on itself. The slab was cut from the crystal at rev-vdW-DF2's lattice (a = 5.016, b = 3.715, c = 7.040 Å), and is 6.9 Å thick, with its lowest 44% of atoms held and Ni outermost. In rev-vdW-DF2 it had the lowest surface energy, by only 1 to 3%, of 57 endings of 9 low-index faces that aren't polar, each in its smallest cell, at chemical potentials midway between those of the film's equilibria with its two neighbouring solids. In rev-vdW-DF2's tests of this slab with Cl, CO and an adatom, a finer k-mesh than the energies' moved an energy of adsorption by up to 0.007 eV (0.5%), a wider cell (where the site was the same) by 0.009 eV (0.7%), and more held layers by 0.07 eV (5.0%), where the percentages are of those energies' mean size. The film is taken to be this form of the crystal, though it may grow in another, or be amorphous.", "method": "Plane-wave PAW DFT. rev-vdW-DF2 made the structures and vibrations, from starts that learned potentials proposed, and r²SCAN+rVV10, optB88-vdW and RPBE are single points on those structures. optB88-vdW is close kin to rev-vdW-DF2, so their agreement shows little, and RPBE has no dispersion, so it binds large fragments too weakly. A star marks what is adsorbed. Each fragment is alone in its cell on a clean face, where a film that grows is crowded and rough. Energies are electronic, with no zero-point energy unless they say so. The slab is Ni48Si24, with its lowest 32 atoms held, in a cell of 1.05 nm² by 25 Å, with a dipole correction. Its k-mesh is 2×2 shifted for structures and 3×3 for energies, which are extrapolated from a Gaussian smearing of 0.2 eV. Each energy had a search for lower electronic states. rev-vdW-DF2's also tested for a magnet, and the other methods have spin only where it found one. Free molecules and solids were relaxed in rev-vdW-DF2 too, in cells and meshes of their own, and each method has one cutoff for them and the slab. Atoms count as bonded within 1.22 times the sum of their covalent radii plus 0.1 Å, and hollows of different stacking aren't told apart. Wavenumbers are with the slab held still, so by the reduced mass the stretch of a bond to one of its atoms is too low, by up to about half where that atom is much the lighter.", "search": "The learned potential PET-MAD relaxed 112 starts, which were made by docking it at random sites. It then tried 96 changes to the lowest. Another learned potential relaxed 144 more starts. DFT relaxed 5 of the proposed structures.", "known_errors": ["Against 9 binding energies of H, O and small molecules on Ru, Rh and Ir, derived from measurements, the mean absolute error was 0.33 eV (29% of the mean size) in rev-vdW-DF2, 0.49 (43%) in r²SCAN+rVV10, 0.33 (29%) in optB88-vdW and 0.29 (25%) in RPBE. In rev-vdW-DF2, all of them were too strong. RPBE's error is mostly that of NH₃ and two alkanes, which it binds too weakly or not at all. In rev-vdW-DF2, 7 differences between them of over 0.2 eV (0.61 on average) were 25% off, and 100% had the right sign. So rev-vdW-DF2 missed our pass mark (0.2 eV and 25%, with differences under 50% off and 85% right in sign). Trends between faces are barely tested. No measured case had a halogen, a precursor or a large ligand, or was on Mo or a compound.", "A random 75 early fragments were searched again, about three times as hard and from another seed. In rev-vdW-DF2 that found a state over 0.1 eV lower (3% of a mean formation energy) in 6 of them, by at most 0.8 eV. The larger ones among them had had about 50 to 65 starts on PET-MAD, where later ones have 112."], "first_starts_that_became_something_else_on_PET-MAD": {"cyclo[C(CH2CH3)CCHCH2CH2]* + H*": 1, "[CH3][CH2][C]12[CH][CH]1[CH2][CH2]2*": 1}, "formation_energy_eV": {"reaction": "7 CH4(g) → cyclo[C(CH2CH3)CH2CH2CHCH]* + 8.5 H2(g)", "rev-vdW-DF2": 4.88, "r²SCAN+rVV10": 5.48, "optB88-vdW": 4.89, "RPBE": 7.2, "range": "2.32 eV, 41% of their mean size (0.60 eV without RPBE)", "signs": "agree"}, "in_rev-vdW-DF2": {"bonded": "C to 1 Ni (×2)", "bonds_to_the_slab_Å": {"C9–Ni(s)": [2.0], "C11–Ni(s)": [2.09]}, "own_bonds_Å": {"C1–C5": 1.52, "C5–C8": 1.49, "C8–C9": 1.41, "C9–C11": 1.45, "C11–C13": 1.52, "C8–C16": 1.51, "C13–C16": 1.54}, "bader_charge_e": -0.04, "bader_charges_e": {"C1": 0.02, "C5": 0.05, "C8": -0.06, "C9": -0.11, "C11": -0.15, "C13": 0.04, "C16": 0.02}, "work_function_eV": {"clean": 4.95, "with_it": 3.95}, "d_band_centre_of_the_bonded_atoms_when_clean_eV": -1.33, "largest_move_of_a_slab_atom_Å": 0.19, "wavenumbers_cm-1": "49 63 84 95 122 186 218 238 265 333 338 408 530 593 697 739 782 825 842 885 918 941 965 972 1032 1038 1043 1084 1128 1166 1216 1224 1238 1264 1308 1344 1349 1363 1394 1422 1435 1442 1455 2533 2883 2899 2909 2913 2943 2978 2981 3013 3064 3097", "poses_and_their_eV_above_it_on_the_structures_mesh": [["C to 1 Ni (×3)", -0.01], ["C to 1 Ni (×2)", 0.0], ["C to 1 Ni (×3)", 0.07], ["C to 1 Ni (×4); H to 1 Ni", 0.11]], "structure_Å": "C1 0.00 0.00 2.74; H2 0.54 0.92 3.01; H3 0.28 -0.78 3.47; H4 0.35 -0.32 1.75; C5 -1.50 0.25 2.73; H6 -1.75 1.11 2.08; H7 -1.84 0.56 3.74; C8 -2.35 -0.92 2.33; C9 -1.93 -2.25 2.14; H10 -0.91 -2.62 2.28; C11 -3.08 -3.06 1.80; H12 -3.02 -4.15 1.84; C13 -4.31 -2.34 2.33; H14 -5.20 -2.45 1.69; H15 -4.57 -2.76 3.32; C16 -3.85 -0.87 2.48; H17 -4.13 -0.43 3.45; H18 -4.33 -0.19 1.71; Ni(s) -2.29 -2.00 0.18"}, "run_times": ["a search for a fragment's poses with the learned potential PET-MAD (90 atoms): 661 s on 16 vCPUs (AMD EPYC).", "relaxations with a learned potential, and not DFT (90 atoms): 28 s on one shared H100.", "rev-vdW-DF2 relaxation of a slab, 6 runs (72 to 90 atoms): 23 to 716 s each on 16 vCPUs (AMD EPYC, Intel Xeon).", "rev-vdW-DF2 single point on a slab, with a search for lower electronic states, 4 runs (72 to 90 atoms): 17 to 516 s each on 16 vCPUs (AMD EPYC, Intel Xeon).", "r²SCAN+rVV10 single point on a slab, with a search for lower electronic states, 2 runs (72 to 90 atoms): 100 to 496 s each on 16 vCPUs (AMD EPYC, Intel Xeon).", "optB88-vdW single point on a slab, with a search for lower electronic states, 2 runs (72 to 90 atoms): 37 to 51 s each on 16 vCPUs (AMD EPYC).", "RPBE single point on a slab, with a search for lower electronic states, 2 runs (72 to 90 atoms): 30 to 102 s each on 16 vCPUs (AMD EPYC, Intel Xeon).", "rev-vdW-DF2 force constants of an adsorbate by finite differences in the DFT code, 3 runs (90 atoms): 507 to 788 s each on 16 vCPUs (AMD EPYC, Intel Xeon)."]}